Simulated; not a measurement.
{"material": "amorphous SiO₂/largely crystalline HfO₂ with an oxide layer of 75% Gd and 25% V", "family": "dipole layers between amorphous silica and largely crystalline hafnia", "design": {"dopant": "V", "codopant": "Gd", "share": 75}, "added_cations_1e14_per_cm2": {"Gd": 5.44, "V": 1.81}, "method": "Learned potentials made this structure. NEP89 quenched the two films, and PET-MAD relaxed them, and then, with every mass set to 25 u, melted the middle of the stack at 5000 K, held it at 3200 K for 4.5 ps, cooled it to 1400 K in 9 ps and then to 100 K, and relaxed it. r²SCAN in VASP at 420 eV (PAW, Γ point, dipole correction) then relaxed it for up to 12 steps, towards 0.12 eV/Å. Atoms tagged 0 stayed where the potentials put them, and those tagged 2 moved as one body. A threshold shift is the vacuum step of a blank, which is the same stack with a layer of HfO₂, less this stack's. The learned potential is poor for open 4f shells, so it melted Y in place of Gd, and only the DFT relaxation tells the two apart. There Gd is trivalent, with its 4f electrons held in the core, so their levels are left out of the gap. Our DFT code has no PAW file of Eu, Gd or Yb with 4f in the core, so VASP calculated these cells. The undoped ones are our DFT code's.", "check_against_measurements": "This method missed its check: for six elements, differences between mean shifts were 0.32 V off, where 0.25 was allowed and predicting no change gives 0.44. That supports a large change's direction, and not its size. The other quantities are unchecked. Measured with Gd alone, in other stacks: about −0.35 V from a cap of unknown dose, though +0.11 V without the gate's silicon overlayer (Caraveo-Frescas et al., Applied Physics Letters, 2012). No measured shift was compared for V.", "limits": "There is no silicon channel, gate metal or fixed charge, and the layer was put at the interface by hand. The potentials have no explicit long-range electrostatics. PET-MAD's energies favour large dipoles more than r²SCAN's do, so it probably exaggerates differences between layers. The slab's free faces can set its gap. The melt's height is fixed by an assumed volume for each oxide, which the added thickness mostly repeats.", "note": "This is one small glass. Its step scatters from glass to glass by 0.6 to 1.2 V, depending on the layer, so only the mean of many is a prediction. A state's shares are of its weight inside VASP's PAW spheres, and another division would give other shares.", "zero_of_the_shifts": "The blank only adds HfO₂ to HfO₂, which should shift nothing, yet its vacuum step lies 0.26 ± 0.05 V from that of the stack with no layer, for an unknown cause. So the zero of these shifts is unsure by about that much, and those from the blank were mostly more negative than the measured ones.", "threshold_shift_of_all_cells_V": {"mean": -0.349, "standard_error": 0.066, "cells": 128, "mean_from_the_stack_with_no_layer": -0.084}, "r2SCAN": {"vacuum_step_hafnia_less_silica_eV": -1.579, "slab_gap_eV": 2.87, "highest_filled_state_shares": {"O": 0.96, "Si": 0.01, "Hf": 0.01, "V": 0.02, "Gd": 0.01}, "lowest_empty_state_shares": {"O": 0.12, "Si": 0.01, "Hf": 0.01, "V": 0.85, "Gd": 0.01}, "threshold_shift_V": 0.695, "largest_force_left_eV_per_angstrom": 0.182, "dopants": {"Gd": {"effective_coordination_number": 5.64, "oxygen_bond_angstrom": 2.3, "share_of_its_oxygens_on_Si": 0.2, "share_of_its_oxygens_on_Hf": 0.68}, "V": {"effective_coordination_number": 3.86, "oxygen_bond_angstrom": 1.736, "share_of_its_oxygens_on_Si": 0.33, "share_of_its_oxygens_on_Hf": 0.22}}, "Si_O_Si_bridges": 44, "oxygens_on_one_Si": 8, "O_O_bonds": 0}, "structure_from_the_learned_potentials": {"cell_angstrom": [10.5, 10.5, 30.0], "elements": "O Si O O O O Si O O O Si O O Si O O Si Si Si O O Si O O O Si Si O Si O O O Si O O Si Si O O Si O Si O Si O O O O Si Si O O Si O O Si O O Si O O O O O O O Si O O O Si O O O Hf O O O O O Hf O O Hf O O Hf O O O Hf O O O Hf O O O Hf O Hf O O O O O O O O O O O Hf O O Hf Hf Hf O O Hf O O Hf Hf Hf Hf Hf Hf Hf O O O Hf Hf Hf O O O O O O Hf O O O O O V O O O Gd O Gd O O O O Gd V Gd Gd O Gd O", "tags": "0100100010110011011101001011001101001001100010000001001000010111011011111122122211121122122121122121112221121222221121222221212221111111211112121111111111111111111111", "positions_angstrom": [[7.891, 5.193, 6.616], [9.25, 1.778, 10.687], [6.822, 0.282, 8.345], [1.609, 0.13, 8.296], [1.855, 1.4, 10.591], [0.536, 1.276, 6.174], [8.693, 3.921, 7.28], [8.406, 7.182, 8.317], [3.172, 9.327, 12.281], [0.491, 7.145, 8.209], [8.999, 4.668, 10.387], [7.751, 1.883, 10.144], [2.058, 3.404, 5.666], [9.74, 7.282, 9.255], [9.88, 6.032, 10.322], [7.243, 9.185, 10.198], [4.563, 2.6, 8.554], [10.195, 8.439, 16.976], [3.508, 4.681, 11.64], [7.57, 5.111, 10.985], [5.439, 8.671, 8.049], [8.624, 9.368, 11.06], [3.94, 5.146, 5.527], [1.858, 6.798, 5.936], [3.068, 5.029, 10.116], [4.308, 0.776, 6.226], [6.088, 5.691, 11.087], [3.188, 10.221, 17.224], [6.03, 9.64, 9.199], [7.02, 7.79, 6.143], [5.799, 9.53, 12.681], [4.134, 1.098, 12.182], [7.302, 1.797, 8.611], [9.744, 8.642, 10.133], [4.41, 7.724, 5.781], [0.564, 7.515, 6.613], [6.753, 8.224, 12.929], [9.622, 7.086, 5.985], [4.414, 2.258, 5.477], [3.179, 2.022, 11.283], [9.181, 0.36, 11.515], [1.221, 1.483, 9.098], [6.127, 2.892, 8.652], [3.434, 6.524, 6.263], [5.139, 4.526, 11.694], [3.928, 3.719, 7.6], [5.436, 10.142, 5.868], [4.317, 1.161, 7.817], [8.194, 6.815, 6.736], [3.628, 3.622, 6.011], [8.135, 2.38, 7.327], [9.944, 10.086, 17.311], [0.884, 2.815, 6.595], [3.536, 6.479, 7.873], [10.136, 1.483, 9.373], [1.424, 10.497, 6.674], [8.848, 4.271, 8.84], [2.868, 0.084, 5.938], [5.616, 8.594, 6.432], [9.572, 3.326, 11.197], [0.703, 9.109, 6.355], [6.037, 6.932, 12.177], [2.793, 3.326, 12.152], [4.842, 10.028, 10.226], [10.112, 3.799, 6.506], [4.027, 2.527, 10.028], [3.753, 6.396, 9.493], [1.507, 2.741, 8.111], [5.399, 6.219, 9.714], [8.256, 8.566, 12.431], [4.524, 10.058, 11.83], [3.202, 7.481, 10.553], [2.903, 2.632, 16.886], [6.538, 6.107, 20.818], [10.067, 0.669, 22.994], [8.32, 10.053, 22.707], [1.352, 9.053, 20.172], [6.568, 9.731, 24.519], [8.318, 7.33, 22.515], [8.315, 2.08, 22.507], [6.594, 9.908, 19.35], [2.956, 3.289, 19.927], [6.373, 4.594, 14.232], [4.816, 8.584, 24.096], [10.108, 6.308, 20.817], [6.601, 7.858, 18.951], [1.316, 8.586, 24.099], [1.316, 4.807, 22.709], [1.32, 0.822, 18.928], [4.816, 10.054, 22.704], [8.316, 3.331, 24.093], [6.683, 10.186, 17.315], [8.317, 4.805, 22.707], [1.419, 5.306, 18.581], [8.302, 2.263, 20.351], [3.068, 2.038, 24.463], [3.071, 7.29, 24.472], [6.524, 3.394, 20.532], [6.567, 5.918, 22.998], [5.052, 3.176, 18.361], [8.303, 7.063, 20.261], [3.072, 0.871, 20.873], [4.814, 4.806, 22.708], [6.563, 7.29, 24.467], [6.566, 2.039, 24.461], [3.195, 5.627, 16.375], [4.833, 7.766, 16.254], [4.813, 7.331, 22.512], [3.025, 6.292, 20.886], [4.814, 2.08, 22.507], [10.063, 2.037, 24.466], [1.316, 10.055, 22.706], [3.066, 0.669, 22.992], [1.313, 7.333, 22.517], [10.302, 7.89, 18.555], [10.125, 9.938, 19.448], [8.318, 8.583, 24.098], [3.214, 4.398, 17.976], [3.065, 9.732, 24.519], [1.313, 2.082, 22.509], [4.815, 3.331, 24.093], [10.068, 9.73, 24.523], [10.064, 7.288, 24.475], [1.359, 6.972, 19.958], [10.066, 5.921, 23.001], [1.32, 2.215, 20.439], [1.315, 3.333, 24.095], [6.568, 0.668, 22.991], [3.065, 5.921, 23.0], [2.931, 7.63, 16.436], [10.096, 0.869, 20.925], [8.378, 0.729, 19.051], [6.58, 0.859, 20.877], [6.519, 4.66, 18.891], [4.768, 7.104, 20.237], [4.769, 2.233, 20.336], [6.566, 4.479, 24.521], [4.852, 0.72, 19.0], [4.686, 5.596, 18.888], [8.452, 9.052, 20.182], [4.748, 9.088, 20.158], [10.066, 4.478, 24.523], [3.078, 9.871, 19.251], [3.064, 4.479, 24.523], [2.961, 7.808, 18.639], [6.377, 5.236, 16.802], [1.069, 7.637, 12.402], [8.297, 5.696, 18.785], [7.029, 4.081, 15.662], [3.074, 7.657, 14.323], [8.981, 7.76, 16.264], [7.942, 3.142, 18.402], [4.842, 6.273, 14.442], [6.649, 7.725, 14.442], [9.873, 4.347, 17.935], [10.296, 2.388, 16.956], [6.57, 2.353, 15.93], [10.136, 3.256, 19.975], [3.259, 5.838, 12.738], [8.344, 1.428, 16.998], [2.632, 7.643, 12.439], [6.886, 7.938, 16.668], [4.805, 1.412, 16.975], [8.691, 4.179, 15.818], [1.382, 1.011, 16.78], [1.103, 8.5, 16.233]]}, "structure_after_r2SCAN": {"cell_angstrom": [10.5, 10.5, 30.0], "elements": "O Si O O O O Si O O O Si O O Si O O Si Si Si O O Si O O O Si Si O Si O O O Si O O Si Si O O Si O Si O Si O O O O Si Si O O Si O O Si O O Si O O O O O O O Si O O O Si O O O Hf O O O O O Hf O O Hf O O Hf O O O Hf O O O Hf O O O Hf O Hf O O O O O O O O O O O Hf O O Hf Hf Hf O O Hf O O Hf Hf Hf Hf Hf Hf Hf O O O Hf Hf Hf O O O O O O Hf O O O O O V O O O Gd O Gd O O O O Gd V Gd Gd O Gd O", "tags": "0100100010110011011101001011001101001001100010000001001000010111011011111122122211121122122121122121112221121222221121222221212221111111211112121111111111111111111111", "positions_angstrom": [[7.891, 5.193, 6.616], [9.243, 1.788, 10.687], [6.822, 0.282, 8.345], [1.609, 0.13, 8.296], [1.866, 1.425, 10.59], [0.536, 1.276, 6.174], [8.693, 3.921, 7.28], [8.406, 7.182, 8.317], [3.081, 9.461, 12.126], [0.491, 7.145, 8.209], [8.962, 4.667, 10.39], [7.746, 1.877, 10.145], [2.058, 3.404, 5.666], [9.74, 7.282, 9.255], [9.825, 6.046, 10.343], [7.242, 9.194, 10.202], [4.563, 2.6, 8.554], [10.229, 8.732, 16.591], [3.392, 4.749, 11.662], [7.504, 5.039, 10.962], [5.439, 8.671, 8.049], [8.634, 9.382, 11.051], [3.94, 5.146, 5.527], [1.858, 6.798, 5.936], [2.97, 5.05, 10.121], [4.308, 0.776, 6.226], [6.043, 5.676, 11.062], [3.185, 10.361, 16.93], [6.03, 9.64, 9.199], [7.02, 7.79, 6.143], [5.753, 9.551, 12.648], [4.156, 1.167, 12.193], [7.302, 1.797, 8.611], [9.744, 8.658, 10.115], [4.41, 7.724, 5.781], [0.564, 7.515, 6.613], [6.722, 8.236, 12.848], [9.622, 7.086, 5.985], [4.414, 2.258, 5.477], [3.179, 2.069, 11.279], [9.189, 0.376, 11.532], [1.221, 1.483, 9.098], [6.127, 2.892, 8.652], [3.434, 6.524, 6.263], [5.025, 4.607, 11.746], [3.928, 3.719, 7.6], [5.436, 10.142, 5.868], [4.317, 1.161, 7.817], [8.194, 6.815, 6.736], [3.628, 3.622, 6.011], [8.135, 2.38, 7.327], [9.892, 10.344, 16.986], [0.884, 2.815, 6.595], [3.536, 6.479, 7.873], [10.136, 1.488, 9.381], [1.424, 10.497, 6.674], [8.848, 4.271, 8.84], [2.868, 0.084, 5.938], [5.616, 8.594, 6.432], [9.554, 3.331, 11.207], [0.703, 9.109, 6.355], [6.036, 7.004, 12.016], [2.742, 3.349, 12.166], [4.85, 10.096, 10.2], [10.112, 3.799, 6.506], [4.023, 2.583, 10.03], [3.726, 6.371, 9.474], [1.507, 2.741, 8.111], [5.355, 6.119, 9.662], [8.243, 8.605, 12.424], [4.501, 10.118, 11.79], [3.211, 7.49, 10.524], [2.884, 2.86, 16.612], [6.466, 6.311, 20.511], [9.994, 0.931, 22.654], [8.247, 10.315, 22.367], [1.288, 9.296, 19.874], [6.495, 9.993, 24.178], [8.245, 7.591, 22.174], [8.242, 2.342, 22.167], [6.528, 10.155, 19.031], [2.905, 3.501, 19.625], [6.491, 4.801, 13.884], [4.743, 8.846, 23.756], [10.022, 6.548, 20.456], [6.499, 8.113, 18.788], [1.243, 8.847, 23.759], [1.243, 5.069, 22.369], [1.293, 1.036, 18.576], [4.743, 10.316, 22.364], [8.243, 3.592, 23.753], [6.664, 10.377, 17.052], [8.244, 5.066, 22.367], [1.405, 5.534, 18.321], [8.252, 2.497, 20.026], [2.995, 2.3, 24.123], [2.998, 7.551, 24.132], [6.462, 3.625, 20.222], [6.494, 6.18, 22.658], [5.011, 3.414, 18.063], [8.2, 7.301, 19.968], [2.999, 1.108, 20.549], [4.741, 5.068, 22.368], [6.49, 7.552, 24.126], [6.493, 2.3, 24.121], [3.164, 5.945, 16.185], [4.852, 8.03, 16.135], [4.74, 7.593, 22.172], [2.957, 6.537, 20.577], [4.741, 2.342, 22.167], [9.99, 2.299, 24.126], [1.243, 10.317, 22.366], [2.993, 0.931, 22.652], [1.24, 7.595, 22.177], [10.375, 8.148, 18.151], [10.094, 10.175, 19.1], [8.245, 8.845, 23.758], [3.174, 4.628, 17.71], [2.992, 9.993, 24.179], [1.24, 2.344, 22.169], [4.742, 3.592, 23.753], [9.995, 9.992, 24.182], [9.991, 7.55, 24.135], [1.302, 7.218, 19.661], [9.993, 6.182, 22.661], [1.26, 2.424, 20.096], [1.242, 3.595, 23.755], [6.495, 0.929, 22.651], [2.992, 6.183, 22.66], [2.963, 8.019, 16.251], [10.056, 1.093, 20.59], [8.338, 0.975, 18.748], [6.518, 1.104, 20.548], [6.445, 4.87, 18.601], [4.699, 7.362, 19.932], [4.716, 2.467, 20.012], [6.493, 4.741, 24.181], [4.786, 0.963, 18.687], [4.64, 5.826, 18.608], [8.446, 9.257, 19.804], [4.659, 9.346, 19.867], [9.993, 4.74, 24.183], [3.012, 10.117, 18.968], [2.991, 4.741, 24.183], [2.916, 8.046, 18.4], [6.245, 5.442, 16.444], [0.99, 7.764, 12.385], [8.143, 6.05, 18.365], [7.06, 4.306, 15.347], [3.156, 7.88, 14.148], [9.042, 8.033, 15.852], [7.9, 3.408, 18.122], [4.755, 6.316, 14.434], [6.613, 7.699, 14.337], [9.855, 4.626, 17.65], [10.313, 2.634, 16.699], [6.566, 2.6, 15.624], [10.088, 3.479, 19.679], [3.089, 5.903, 12.741], [8.348, 1.656, 16.669], [2.581, 7.749, 12.354], [6.973, 7.904, 16.524], [4.786, 1.605, 16.623], [8.72, 4.436, 15.576], [1.365, 1.213, 16.362], [1.145, 8.923, 15.869]]}, "run_times": ["melt and quench of 2 cells with the learned potential PET-MAD, 64 runs (166 atoms): 2,123 to 7,068 s each on 4 vCPUs (AMD EPYC, Intel Xeon).", "r²SCAN relaxation in VASP, 128 runs (166 atoms): 1,186 to 7,533 s each on 16 vCPUs (AMD EPYC, Intel Xeon).", "HSE06 single point in VASP, 4 runs (166 atoms): 1,596 to 2,105 s each on 16 vCPUs (AMD EPYC)."]}